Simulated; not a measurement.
{"formula": "InGa7N8", "space_group": "Cm", "property": "core-level binding energy in X-ray photoemission", "of": {"line": "N 1s"}, "method": {"name": "HSE06 without the valence electrons' spin–orbit coupling, with a core electron taken out of one atom in a supercell of 64 atoms, and the valence electrons relaxed (ΔSCF)", "program": "dft", "known_error": "In our tests without moments, this calculation in HSE06 missed 25 measured lines of B to Ti by 0.45 eV on average, mostly on the low side."}, "notes": ["The hole leaves the supercell charged. The DFT code adds 0.40 eV for its periodic images, with the electrons' permittivity of 5.6 to 5.8 that it gives in r²SCAN.", "Counted from the valence band's top, an energy tells as much of that top as of the atom's charge, and a spectrum that is counted from the Fermi level would lie higher.", "The sites of N are numbered as the structure lists them, and a value without a site is the mean over its atoms.", "The energies are the calculation's own, with no measured line to set their scale. In the supercell, the DFT code's search for a lower state of the electrons was off. Satellites, vibrations and surfaces are left out.", "The remaining notes are on the crystal's structure and ground state.", "The gap in r²SCAN is typically 20 to 30% too narrow, by our tests."], "structure": {"cell": {"a": 10.509, "b": 6.455, "c": 7.669, "beta": 133.15}, "sites": [["In", "2a", 0, 0, 0], ["Ga", "2a", 0.0865, 0, 0.6668], ["Ga", "2a", 0.501, 0, 0.0054], ["Ga", "2a", 0.578, 0, 0.6665], ["Ga", "4b", 0.2498, 0.2524, 0.5026], ["Ga", "4b", 0.3363, 0.2496, 0.1729], ["N", "2a", 0.2018, 0, 0.0009], ["N", "2a", 0.2747, 0, 0.6686], ["N", "2a", 0.69, 0, 0.0039], ["N", "2a", 0.7544, 0, 0.6489], ["N", "4b", 0.0246, 0.2636, 0.1807], ["N", "4b", 0.4376, 0.2522, 0.5038]], "relaxed_in": "r²SCAN", "starting_structure": "an ordered model of a disordered alloy, made by putting other elements into a structure from the Materials Project or the Crystallography Open Database and relaxing it with the learned potential PET-OMat"}, "values": {"binding_energy_from_the_valence_band_top_eV": 394.65, "binding_energy_from_the_valence_band_top_by_site_eV": {"N1": 394.6, "N2": 394.76, "N3": 394.78, "N4": 394.52, "N5": 394.5, "N6": 394.76}, "counted_from": "the valence band's top"}, "ground_state": {"method": "r²SCAN", "program": "dft", "energy_above_hull_meV_per_atom": 30, "magnetic_order": "none"}, "notes_on_the_results": {"notes": ["The same calculation in plain r²SCAN gives a mean of 395.65 eV. Part of that difference is the core's own, and alike in all of the element's crystals."]}, "run_times": {"this_property": ["HSE06 single point (16 atoms, 32 k-points): 28 s on 16 vCPUs (AMD EPYC).", "r²SCAN DFPT permittivity and Born charges with their ground state (16 atoms, 100 k-points, further k-points of its own for the field's response): 80 s on 16 vCPUs (AMD EPYC).", "pydefect, image-charge correction: 1 s on 4 vCPUs (Intel Xeon).", "HSE06 ΔSCF core-level binding energy from a ground state and a spin-polarised core-hole run, 6 runs (64 atoms, 2×2×2 k-mesh): 13 to 26 min each on 32 vCPUs, summing to 1.7 h.", "r²SCAN single point (16 atoms, 32 k-points): 12 s on 4 vCPUs (AMD EPYC).", "r²SCAN ΔSCF core-level binding energy from a ground state and a spin-polarised core-hole run, 6 runs (64 atoms, 2×2×2 k-mesh): 65 to 81 s each on 16 vCPUs (AMD EPYC), summing to 7.1 min.", "Together these used 58 vCPU-hours."]}}